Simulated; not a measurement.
{"formula": "Ti3Cu3O", "space_group": "Fd-3m", "property": "core-level shift in X-ray photoemission", "of": {"line": "O 1s", "reference": "IrO₂, in space group 136"}, "method": {"name": "r²SCAN without spin–orbit coupling, with a core electron lifted to the Fermi level on one atom in a supercell of 28 atoms, and the valence electrons relaxed (ΔSCF). Our own script subtracts the reference crystal's result", "program": "VASP 6.6.1", "known_error": "Our only tests on magnets were ten lines of Fe, Co, Ni, NiO, Co₃Sn₂S₂, CuBi₂O₄ and VN (to which r²SCAN gives moments), of which divalent Cu's lay 1.5 eV below the measured one, and the others from 0.7 below to 0.4 above, while in ionic oxides without moments most lines were about 1 eV too high."}, "notes": ["The spins were started in the crystal's ferromagnetic order. The reference, IrO₂, is calculated with no moments allowed, so any shift includes what the moments themselves do.", "A positive shift is a higher binding energy than the reference's. The initial-state part is from the level's depth in the ground state, and the screening part is positive where the hole is screened less well than in the reference. Satellites, vibrations and surfaces are left out.", "The level's depth is from the crystal's own cell, and the screening part from two runs of the supercell with the same settings, with the hole and without. There the hole's atom is a species of its own, and the others may have softer PAW files.", "The reference was calculated at its measured structure.", "The remaining notes are on the crystal's structure and ground state.", "r²SCAN binds monovalent Cu in oxides too weakly against divalent Cu and the metal, by about 0.1 eV for each Cu atom in our test against measurement. So it makes Cu₂O unstable against CuO and Cu, though the real one is stable."], "caution": "The crystal's structure or ground state is in some doubt; see the notes after the results.", "structure": {"origin_choice": 2, "cell": {"a": 11.167}, "sites": [["Ti", "48f", 0.4389, 0.125, 0.125], ["Cu", "16c", 0, 0, 0], ["Cu", "32e", 0.2087, 0.2087, 0.2087], ["O", "16d", 0.5, 0.5, 0.5]], "relaxed_in": "r²SCAN", "starting_structure": "a measured one from the Crystallography Open Database"}, "values": {"binding_energy_from_the_fermi_level_eV": 532.21, "binding_energy_shift_eV": 2.21, "initial_state_part_eV": 1.61, "screening_part_eV": 0.6, "counted_from": "the Fermi level", "reference_counted_from": "the Fermi level"}, "ground_state": {"method": "r²SCAN", "program": "our DFT code", "energy_above_hull_meV_per_atom": 5, "magnetic_order": "ferromagnetic"}, "notes_on_the_results": {"notes": ["The remaining notes are on the crystal's structure and ground state.", "DFT often gives a metal weak moments that the real one lacks, so this one's may not be real."]}, "run_times": {"this_property": ["VASP, r²SCAN ground state with its core levels, 2 runs: 61 s (6 atoms, 1,408 k-points) and 15 min (28 atoms, 7×7×7 k-mesh, spin-polarised) on 16 vCPUs.", "VASP, r²SCAN ΔSCF core-level binding energy from a ground state and a core-hole run, 2 runs: 9.3 min (28 atoms, 4×4×4 k-mesh, spin-polarised) and 15 min (48 atoms, 75 k-points) on 16 vCPUs.", "Together these used 11 vCPU-hours.", "Its runs, timed or not, include those on its reference."]}}